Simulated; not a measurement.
{"series": "Crystals in I4/mmm with 2 Rh, 2 Si and 1 X in the primitive cell: Hall coefficients", "what_changes": "the element X, and at times its site or the structure's type", "about": "These values are gathered from the members' own records, and the series may have further members that aren't given here. A pair of members is compared in the methods that have both. The methods disagree on it if two put it in opposite orders, each by more than any stated margin, and it's otherwise too close to tell if one is within that margin. Signs are counted likewise. A percentage is null where the mean size is within the margin. Agreement between methods doesn't show that they're right.", "quantities": [{"quantity": "the mean weak-field Hall coefficient at 295 K, for equal mean free paths, in 1e-10 m³/C", "methods_and_checks": ["Plane-wave PAW DFT, on perfect crystals at zero pressure, some of which may really be disordered, or stable only at another pressure or temperature. The main method is r²SCAN. Every method takes the main one's 0 K lattice. The transport is semiclassical, and the scattering isn't calculated: all states are assumed to have equal paths. The mean is a third of the Hall tensor's trace, and is negative for electrons. Our Hall coefficients missed their lab check, which was fixed beforehand for equal paths. In 15 nonmagnetic compounds at room temperature, two of them silicides and none an aluminide, the main method's differed from the measured ones by a median 59%, with one sign wrong, and 5 of 14 elements' signs were wrong too. For equal times the compounds' differed by 57%, with no sign wrong. With the phonons' own scattering they differed by 39%, with no sign wrong, in the 14 that gave a value. Most of the measurements are of films or were read off figures, and three doubtful ones were left out. Other studies of three of our worst misses, which we looked for only afterwards, differ from those used by up to tenfold and lie nearer to ours, so these figures may overstate our errors up to twofold."], "members": [{"member": "CaRh2Si2 (I4/mmm)", "note": "In HSE06 the program warned of a possible lower state, with a gap or unpaired spins, though true metals can get that warning too. None was searched for. The mean Hall coefficient's sign depends on the scattering: r²SCAN's for equal paths is the opposite of that for equal times, and so may be wrong. In r²SCAN its bands' parts of the mean Hall coefficient for equal paths nearly cancel, so unequal scattering could change even its sign.", "r²SCAN": -0.02, "PBEsol": -0.476, "LAK": 0.515, "HSE06": 0.51, "r²SCAN with spin–orbit coupling": -0.02}, {"member": "YRh2Si2 (I4/mmm)", "r²SCAN": 3.82, "PBEsol": 3.1, "LAK": 4.21, "HSE06": 3.46, "r²SCAN with spin–orbit coupling": 3.78}, {"member": "LaRh2Si2 (I4/mmm)", "note": "For a field along at least one axis, the Hall coefficient's sign depends on the scattering. In r²SCAN its bands' parts of the mean Hall coefficient for equal paths nearly cancel, so unequal scattering could change even its sign.", "r²SCAN": 0.509, "PBEsol": 0.111, "LAK": 0.675, "HSE06": 1.43, "r²SCAN with spin–orbit coupling": 0.453}], "agreement": {"margin": 0.05, "all methods": {"on_each_member's_sign": {"agree": 2, "disagree": 1}, "on_each_pair's_order": {"agree": 3, "disagree": 0}}, "PBEsol against r²SCAN": {"on_each_member's_sign": {"agree": 2, "disagree": 0, "too_close_to_tell": 1}, "on_each_pair's_order": {"agree": 3, "disagree": 0}, "mean_difference": -0.525, "mean_absolute_difference_as_percent_of_the_mean_size": 36.2, "mean_absolute_difference_in_changes_between_members_as_percent_of_their_mean_size": 8.4}, "LAK against r²SCAN": {"on_each_member's_sign": {"agree": 2, "disagree": 0, "too_close_to_tell": 1}, "on_each_pair's_order": {"agree": 3, "disagree": 0}, "mean_difference": 0.364, "mean_absolute_difference_as_percent_of_the_mean_size": 25.1, "mean_absolute_difference_in_changes_between_members_as_percent_of_their_mean_size": 9.6}, "HSE06 against r²SCAN": {"on_each_member's_sign": {"agree": 2, "disagree": 0, "too_close_to_tell": 1}, "on_each_pair's_order": {"agree": 3, "disagree": 0}, "mean_difference": 0.364, "mean_absolute_difference_as_percent_of_the_mean_size": 41.6, "mean_absolute_difference_in_changes_between_members_as_percent_of_their_mean_size": 33.4}, "r²SCAN with spin–orbit coupling against r²SCAN": {"on_each_member's_sign": {"agree": 2, "disagree": 0, "too_close_to_tell": 1}, "on_each_pair's_order": {"agree": 3, "disagree": 0}, "mean_difference": -0.032, "mean_absolute_difference_as_percent_of_the_mean_size": 2.2, "mean_absolute_difference_in_changes_between_members_as_percent_of_their_mean_size": 1.5}}}, {"quantity": "the mean weak-field Hall coefficient at 295 K, for equal relaxation times, in 1e-10 m³/C", "methods_and_checks": ["Plane-wave PAW DFT, on perfect crystals at zero pressure, some of which may really be disordered, or stable only at another pressure or temperature. The main method is r²SCAN. Every method takes the main one's 0 K lattice. The transport is semiclassical, and the scattering isn't calculated: all states are assumed to have equal times. The mean is a third of the Hall tensor's trace, and is negative for electrons. Our Hall coefficients missed their lab check, which was fixed beforehand for equal paths. In 15 nonmagnetic compounds at room temperature, two of them silicides and none an aluminide, the main method's differed from the measured ones by a median 59%, with one sign wrong, and 5 of 14 elements' signs were wrong too. For equal times the compounds' differed by 57%, with no sign wrong. With the phonons' own scattering they differed by 39%, with no sign wrong, in the 14 that gave a value. Most of the measurements are of films or were read off figures, and three doubtful ones were left out. Other studies of three of our worst misses, which we looked for only afterwards, differ from those used by up to tenfold and lie nearer to ours, so these figures may overstate our errors up to twofold."], "members": [{"member": "CaRh2Si2 (I4/mmm)", "note": "In HSE06 the program warned of a possible lower state, with a gap or unpaired spins, though true metals can get that warning too. None was searched for. The mean Hall coefficient's sign depends on the scattering: r²SCAN's for equal paths is the opposite of that for equal times, and so may be wrong. In r²SCAN its bands' parts of the mean Hall coefficient for equal paths nearly cancel, so unequal scattering could change even its sign.", "r²SCAN": 2.22, "PBEsol": 2.06, "LAK": 2.25, "HSE06": 1.95, "r²SCAN with spin–orbit coupling": 2.22}, {"member": "YRh2Si2 (I4/mmm)", "r²SCAN": 6.88, "PBEsol": 6.39, "LAK": 6.86, "HSE06": 6.51, "r²SCAN with spin–orbit coupling": 6.58}, {"member": "LaRh2Si2 (I4/mmm)", "note": "For a field along at least one axis, the Hall coefficient's sign depends on the scattering. In r²SCAN its bands' parts of the mean Hall coefficient for equal paths nearly cancel, so unequal scattering could change even its sign.", "r²SCAN": 4.43, "PBEsol": 3.98, "LAK": 4.72, "HSE06": 5.26, "r²SCAN with spin–orbit coupling": 4.22}], "agreement": {"margin": 0.05, "all methods": {"on_each_member's_sign": {"agree": 3, "disagree": 0}, "on_each_pair's_order": {"agree": 3, "disagree": 0}}, "PBEsol against r²SCAN": {"on_each_member's_sign": {"agree": 3, "disagree": 0}, "on_each_pair's_order": {"agree": 3, "disagree": 0}, "mean_difference": -0.367, "mean_absolute_difference_as_percent_of_the_mean_size": 8.1, "mean_absolute_difference_in_changes_between_members_as_percent_of_their_mean_size": 7.1}, "LAK against r²SCAN": {"on_each_member's_sign": {"agree": 3, "disagree": 0}, "on_each_pair's_order": {"agree": 3, "disagree": 0}, "mean_difference": 0.1, "mean_absolute_difference_as_percent_of_the_mean_size": 2.5, "mean_absolute_difference_in_changes_between_members_as_percent_of_their_mean_size": 6.7}, "HSE06 against r²SCAN": {"on_each_member's_sign": {"agree": 3, "disagree": 0}, "on_each_pair's_order": {"agree": 3, "disagree": 0}, "mean_difference": 0.0633, "mean_absolute_difference_as_percent_of_the_mean_size": 10.9, "mean_absolute_difference_in_changes_between_members_as_percent_of_their_mean_size": 25.8}, "r²SCAN with spin–orbit coupling against r²SCAN": {"on_each_member's_sign": {"agree": 3, "disagree": 0}, "on_each_pair's_order": {"agree": 3, "disagree": 0}, "mean_difference": -0.17, "mean_absolute_difference_as_percent_of_the_mean_size": 3.8, "mean_absolute_difference_in_changes_between_members_as_percent_of_their_mean_size": 6.4}}}, {"quantity": "the transverse magnetoresistance at 295 K, in 10 T and for a path of 10 nm, in %", "methods_and_checks": ["Plane-wave PAW DFT, on perfect crystals at zero pressure, some of which may really be disordered, or stable only at another pressure or temperature. The main method is r²SCAN. Every method takes the main one's 0 K lattice. The transport is semiclassical, and the scattering isn't calculated: all states are assumed to have equal paths. It's a mean over three axes at right angles, and has no lab check."], "members": [{"member": "CaRh2Si2 (I4/mmm)", "note": "In HSE06 the program warned of a possible lower state, with a gap or unpaired spins, though true metals can get that warning too. None was searched for.", "r²SCAN": 0.57, "PBEsol": 0.68, "LAK": 0.44, "HSE06": 0.39, "r²SCAN with spin–orbit coupling": 0.55}, {"member": "YRh2Si2 (I4/mmm)", "r²SCAN": 0.9, "PBEsol": 1.0, "LAK": 0.78, "HSE06": 0.49, "r²SCAN with spin–orbit coupling": 0.84}, {"member": "LaRh2Si2 (I4/mmm)", "r²SCAN": 0.83, "PBEsol": 0.86, "LAK": 0.81, "HSE06": 0.63, "r²SCAN with spin–orbit coupling": 0.78}], "agreement": {"margin": 0.01, "all methods": {"on_each_member's_sign": {"agree": 3, "disagree": 0}, "on_each_pair's_order": {"agree": 2, "disagree": 1}}, "PBEsol against r²SCAN": {"on_each_member's_sign": {"agree": 3, "disagree": 0}, "on_each_pair's_order": {"agree": 3, "disagree": 0}, "mean_difference": 0.08, "mean_absolute_difference_as_percent_of_the_mean_size": 10.4, "mean_absolute_difference_in_changes_between_members_as_percent_of_their_mean_size": 24.2}, "LAK against r²SCAN": {"on_each_member's_sign": {"agree": 3, "disagree": 0}, "on_each_pair's_order": {"agree": 2, "disagree": 1}, "mean_difference": -0.09, "mean_absolute_difference_as_percent_of_the_mean_size": 11.7, "mean_absolute_difference_in_changes_between_members_as_percent_of_their_mean_size": 33.3}, "HSE06 against r²SCAN": {"on_each_member's_sign": {"agree": 3, "disagree": 0}, "on_each_pair's_order": {"agree": 2, "disagree": 1}, "mean_difference": -0.263, "mean_absolute_difference_as_percent_of_the_mean_size": 34.3, "mean_absolute_difference_in_changes_between_members_as_percent_of_their_mean_size": 69.7}, "r²SCAN with spin–orbit coupling against r²SCAN": {"on_each_member's_sign": {"agree": 3, "disagree": 0}, "on_each_pair's_order": {"agree": 3, "disagree": 0}, "mean_difference": -0.0433, "mean_absolute_difference_as_percent_of_the_mean_size": 5.7, "mean_absolute_difference_in_changes_between_members_as_percent_of_their_mean_size": 12.1}}}]}